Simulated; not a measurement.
{"formula": "CoPt4", "space_group": "I4/m", "property": "orbital make-up of the electronic states", "method": {"name": "r²SCAN, with Löwdin's projections of the states", "program": "our DFT code", "known_error": "In our tests on 61 crystals, our DFT code and VASP agreed within 0.05 eV on a centre and 1 point on a share nine times in ten, but another choice of orbitals often changes a share by 10 to 60% of itself, and typically moves a centre by 0.1 eV, or by 0.3 for an early metal's d and 0.7 for a metal's p."}, "notes": ["Our DFT code projects the states on free atoms' orbitals, made orthogonal by Löwdin's method, and our own script averages over energy, so counts and shares are approximate.", "A shell's centre is the mean energy of the middle 80% of its filled states, over all its element's atoms, and its marks are the means around their 10% and 90% points. Its count includes its share of the bonds, so a formally empty shell has one too.", "Energies are from the Fermi level, and states are counted down to −12 eV. A shell may have gaps between its marks, so its centre is a mean and needn't be a level. Weight in a distant band can pull a mark far out, and the centre too.", "Densities of states are of both spins, and are converged to about 5%, except beside narrow peaks and in dips. Those at the Fermi level are averaged over about 0.1 eV, so beside a steep edge they take in its tail.", "The rest of the states lies in shells that aren't named, such as most elements' outer s, or in no orbital, as between the atoms. Most metals' empty p shells aren't projected on, so their neighbours' counts and shares take in part of that weight.", "These states are calculated without spin–orbit coupling, which would split Pt 5d.", "The remaining notes are on the crystal's structure and ground state.", "r²SCAN puts the magnetic metals Cr, Fe and Co too low in energy beside many of their compounds, so one that has been made can seem unstable, most of all where that element is among its competing phases.", "r²SCAN can give a metal moments that are too large, or that the real one lacks, and can choose the wrong order."], "caution": "The crystal's structure or ground state is in some doubt; see the notes after the results.", "values": {"filled_shells": {"Co 3d": {"electrons_per_atom": 7.6, "centre_eV": -2.68, "lower_mark_eV": -5.0, "upper_mark_eV": -0.6}, "Pt 5d": {"electrons_per_atom": 9.0, "centre_eV": -3.55, "lower_mark_eV": -6.2, "upper_mark_eV": -0.8}}, "states_at_the_fermi_level_per_eV_per_atom": 0.89, "mean_states_per_eV_per_atom_in_ranges_from_the_fermi_level": {"−1.5 to 0 eV": 1.23, "−0.3 to 0 eV": 1.11, "0 to 0.3 eV": 0.86, "0 to 1.5 eV": 0.71}, "shares_at_the_fermi_level_percent": {"Pt 5d": 72, "Co 3d": 20, "the rest": 8}, "states_at_the_fermi_level_per_eV_per_atom_of_its_element": {"Co 3d": 0.88, "Pt 5d": 0.81}}, "structure": {"cell": {"a": 6.136, "c": 3.897}, "sites": [["Co", "2a", 0, 0, 0], ["Pt", "8h", 0.2023, 0.3966, 0]], "relaxed_in": "r²SCAN", "starting_structure": "a calculated one from the Alexandria database"}, "ground_state": {"method": "r²SCAN", "program": "our DFT code", "energy_above_hull_meV_per_atom": 38, "magnetic_order": "ferromagnetic"}, "notes_on_the_results": {"notes": ["Within 1.5 eV of the Fermi level the density of states, per eV and atom and averaged over about 0.1 eV, is highest (1.64) at the lower end of that range. Within 1.5 eV of the Fermi level it is lowest (0.33) at the upper end of that range.", "The remaining notes are on the crystal's structure and ground state.", "Another structure of this formula, one from Alexandria in space group I4/mmm, lies 5 meV per atom below the crystal."]}, "run_times": {"this_property": ["Our DFT code, r²SCAN single point with density of states (5 atoms, 11×11×11 k-mesh, 20×20×20 k-mesh for the density of states, spin-polarised): 66 s on 16 vCPUs (AMD EPYC)."]}}